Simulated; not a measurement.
{"formula": "V(CO3)2", "space_group": "C2/c", "property": "orbital make-up of the electronic states", "method": {"name": "r²SCAN+U (U = 1 eV on V), with Löwdin's projections of the states", "program": "our DFT code", "known_error": "In our tests on eleven compounds of Cr to Ni, VASP's U, which acts on other orbitals than our DFT code's, gave the d states 1 to 9 points more of the valence edge, in one made the lowest empty state another band's, and moved the d states' centre up by up to 0.4 eV and the anion's p down by up to 0.6 in the five where those were compared, while another choice of orbitals often changes a share by 10 to 60% of itself."}, "notes": ["Our DFT code projects the states on free atoms' orbitals, made orthogonal by Löwdin's method, and our own script averages over energy, so counts and shares are approximate.", "A shell's centre is the mean energy of the middle 80% of its filled states, over all its element's atoms, and its marks are the means around their 10% and 90% points. Its count includes its share of the bonds, so a formally empty shell has one too.", "What a shell has below the lowest energy that is counted, as in the 2s bands of N, O and F, is left out, so its count can be short.", "Energies are from the valence-band top, and states are counted down to −12 eV. A shell may have gaps between its marks, so its centre is a mean and needn't be a level. Weight in a distant band can pull a mark far out, and the centre too.", "The U lowers the filled states of the shell that it acts on and raises the empty ones, so these figures depend on its size.", "The shares of the highest filled and the lowest empty state are means over any states that are degenerate with them. Those within 0.3 eV can differ, since a flatter band nearby can outweigh that state.", "The rest of the states lies in shells that aren't named, such as most elements' outer s, or in no orbital, as between the atoms. Most metals' empty p shells aren't projected on, so their neighbours' counts and shares take in part of that weight.", "The remaining notes are on the crystal's structure and ground state.", "r²SCAN+U can choose the wrong magnetic order, or give one to a crystal that really has none.", "A U can give moments to a compound with one d electron that really has none, as it does the metal SrVO₃, and VO₂, whose ions really pair."], "caution": "The crystal's structure or ground state is in some doubt; see the notes after the results.", "values": {"filled_shells": {"V 3d": {"electrons_per_atom": 2.9, "centre_eV": -3.76, "lower_mark_eV": -8.8, "upper_mark_eV": -0.3}, "C 2p": {"electrons_per_atom": 1.4, "centre_eV": -6.92, "lower_mark_eV": -8.2, "upper_mark_eV": -5.3}, "O 2p": {"electrons_per_atom": 4.7, "centre_eV": -4.2, "lower_mark_eV": -8.7, "upper_mark_eV": -1.5}}, "shares_within_0.3_eV_of_the_valence_band_top_percent": {"V 3d": 56, "O 2p": 40, "C 2p": 1, "the rest": 2}, "shares_within_0.3_eV_of_the_conduction_band_bottom_percent": {"V 3d": 76, "O 2p": 19, "C 2p": 2, "the rest": 2}, "shares_of_the_highest_filled_state_percent": {"V 3d": 57, "O 2p": 40, "the rest": 2}, "shares_of_the_lowest_empty_state_percent": {"V 3d": 77, "O 2p": 16, "C 2p": 4, "the rest": 3}, "other_spins_edge_below_the_valence_band_top_eV": 0.76, "other_spins_edge_above_the_conduction_band_bottom_eV": 0.71, "top_and_bottom_have_opposite_spins": false}, "structure": {"cell": {"a": 8.072, "b": 8.996, "c": 6.406, "beta": 106.87}, "sites": [["V", "4e", 0, 0.1736, 0.25], ["C", "8f", 0.2072, 0.1019, 0.7], ["O", "8f", 0.0865, 0.1709, 0.5496], ["O", "8f", 0.1521, 0.3343, 0.2096], ["O", "8f", 0.1811, 0.0288, 0.2562]], "relaxed_in": "r²SCAN+U (U = 1 eV on V)", "starting_structure": "a calculated one from the Alexandria database"}, "ground_state": {"method": "r²SCAN+U", "program": "our DFT code", "energy_above_hull_meV_per_atom": 77, "magnetic_order": "ferromagnetic", "kind_of_order_is_decided_in_this_method": false}, "notes_on_the_results": {"notes": ["The remaining notes are on the crystal's structure and ground state.", "Another structure of this formula, one from the Materials Project in space group P2_1/c, lies 23 meV per atom below the crystal.", "The magnetic order is undecided, since the lowest states are too close to rank with confidence.", "The gap depends on the order: in r²SCAN+U and on the same k-points, another state, with opposed spins and no net moment, has a gap that is 0.23 eV wider.", "The electrons with a U may settle in several states, and this is the lowest that a search found in this cell."]}, "run_times": {"this_property": ["Our DFT code, r²SCAN+U single point with density of states (18 atoms, 5×5×5 k-mesh, 900-point k-mesh for the density of states, spin-polarised): 53 s on 16 vCPUs (AMD EPYC)."]}}